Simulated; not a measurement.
{"formula": "Li2MnZr6Cl15", "space_group": "I4/mmm", "property": "magnetic ground state among collinear orders", "method": {"name": "r²SCAN", "program": "dft", "known_error": "On insulators without a U in our tests, it told rightly whether a magnet has a net moment or is an antiferromagnet in 124 of 135, missed measured ordered moments by 0.4 μB on average, and gave an order to 9 of 22 that really have none. Its competing phases and elements may have used any of our builds. Put on one zero, their energies agreed within 0.13 meV per atom in nine of ten, but about one magnetic run in fifty ended in another state."}, "notes": ["The gap of a halide in r²SCAN is typically 25 to 35% too narrow, by our tests."], "values": {"magnetic_order": "none", "kind_of_order_is_decided_in_this_method": true, "net_moment_μB_per_formula_unit": 0.0}, "structure": {"cell": {"a": 10.471, "c": 10.234}, "sites": [["Li", "4d", 0, 0.5, 0.25], ["Mn", "2a", 0, 0, 0], ["Zr", "4e", 0, 0, 0.2382], ["Zr", "8i", 0.2288, 0, 0], ["Cl", "2b", 0, 0, 0.5], ["Cl", "4c", 0, 0.5, 0], ["Cl", "8h", 0.2442, 0.2442, 0], ["Cl", "16n", 0, 0.249, 0.2506]], "relaxed_in": "r²SCAN", "starting_structure": "a calculated one from the Materials Project"}, "ground_state": {"method": "r²SCAN", "program": "dft", "energy_above_hull_meV_per_atom": 0}, "notes_on_the_results": {"notes": ["No moments survive from a start with parallel spins."]}}